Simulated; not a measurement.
{"formula": "Ta4AuC2S", "space_group": "P-6m2", "property": "optical response and colour of a metal", "method": {"name": "r²SCAN", "program": "dft", "known_error": "In our tests on 21 metals, its reflectance near 633 nm missed the measured one by 4 percentage points in the median, but by 19 to 28 in copper, TiN and AuAl₂, and in an earlier test by 38 in VN."}, "notes": ["The spectrum is that of independent particles, without local fields or spin–orbit coupling. The free electrons' damping isn't calculated, but taken as 0.1 eV. The transitions between bands are smeared by 0.1 eV, and their lifetimes, which would smooth peaks and dips, are left out.", "A reflectance is a flat surface's at normal incidence, and the colour is that of its mirror reflection in daylight. They and ε are means over polarisations. The film is free-standing and has that mean ε, and the sunlight is AM1.5G. The sphere is far smaller than the wavelength, and a value for a range is a mean over photon energy.", "The lowest plasmon is taken as the first energy at which ε₁ rises through zero with an ε₂ under 2, or under 5 if that zero is sharp. The strongest peak of energy loss can lie far higher. Over 8 eV ε₁ often grazes zero, so the plasmon can be many eV wide, and another zero could have counted. Its energy hasn't been tested against measurement."], "values": {"unscreened_plasma_energy_of_free_electrons_eV": 3.94, "least_unscreened_plasma_energy_over_polarisations_eV": 2.71, "polarisation_of_plasmon_and_onset": "across c", "lowest_plasmon_eV": 20.64, "interband_onset_eV": null, "reflectance_percent": {"450 nm": 49, "550 nm": 55, "633 nm": 59, "650 nm": 61}, "permittivity_at_633_nm": {"ε1": -5.2, "ε2": 20}, "interband_ε2": {"0.5 eV": 40, "0.75 eV": 55, "1 eV": 65, "1.25 eV": 45, "1.5 eV": 36, "2 eV": 20, "3 eV": 12, "5 eV": 11}, "plasmonic_quality_−ε1/ε2_at_633_nm": 0.26, "colour_CIELAB": {"L*": 79, "a*": 1, "b*": 7, "C*": 7}, "sunlight_absorbed_by_an_opaque_piece_percent": 39, "daylight_through_a_10_nm_film_percent": 25, "width_of_hyperbolic_range_eV": 0.0, "absorption_of_a_small_sphere_in_water_um2_per_um3": {"400 to 700 nm": 16, "700 to 1350 nm": 3.6}, "mean_interband_ε2_from_800_to_2500_nm": 51}, "structure": {"cell": {"a": 3.247, "c": 12.411}, "sites": [["Ta", "2g", 0, 0, 0.3578], ["Ta", "2h", "1/3", "2/3", 0.1765], ["Au", "1a", 0, 0, 0], ["C", "2i", "2/3", "1/3", 0.264], ["S", "1d", "1/3", "2/3", 0.5]], "relaxed_in": "r²SCAN", "starting_structure": "a calculated one from the Open Quantum Materials Database"}, "ground_state": {"method": "r²SCAN", "program": "dft", "energy_above_hull_meV_per_atom": 70, "magnetic_order": "none"}, "notes_on_the_results": {"notes": ["The free electrons' plasma energy is 3.94 eV (4.4 across c and 2.7 along c). The plasmon is given for light polarised across c, where the crystal conducts best. That polarisation's ε₁ first rises through zero at 0.63 eV, but with an ε₂ of 43 that is too damped to count as a plasmon. The lowest zero that is sharp, or has little loss, is the plasmon at 20.64 eV.", "Up to 8 eV, the mean ε₂ of the transitions between bands has a local peak of 65 at 1.0 eV. For light polarised across c, the ε₂ of the transitions between bands is already over 1 at 0.3 eV, the lowest energy that is looked at, so no onset is given. A clear window, in which it stays under 1 just above the plasmon, is looked for only where the plasmon lies under 5 eV.", "The absorption of a small sphere of it in water has no strong, clear peak between 0.5 and 5 eV, but rises to 38 μm² per μm³ by 5 eV. The sphere's plasmon needs ε₁ near −3.5 and a small ε₂.", "From 3.17 eV to 4.06 eV, ε₁ is negative for one polarisation and positive for another, and that is the widest of several such stretches. But to count as hyperbolic it has to be larger in size than ε₂ in both, and no such range is 0.05 eV wide. Within that stretch it comes nearest at 3.68 eV, where ε is −2.3 + 11i across c and 2.5 + 12i along c."]}, "run_times": {"this_property": ["r²SCAN single point with independent-particle optics (8 atoms, 676 k-points, 100 bands, k·p interpolation between the k-points): 61 s on 4 vCPUs (AMD EPYC)."]}}